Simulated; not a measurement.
{"formula": "ScZrCo", "space_group": "Cm", "property": "plasma frequency and Fermi velocity", "method": {"name": "r²SCAN", "program": "The DFT code and BoltzTraP2 26.3.1", "known_error": "In our tests on 28 metals, its plasma frequencies missed the measured ones by 13% in the median and were mostly too high, most of all in the magnets Fe and FeSn, at 1.7 and 2.6 times the measured."}, "notes": ["BoltzTraP2 interpolated the bands from 257 irreducible k-points. The sums over the Fermi surface are at 300 K, without spin–orbit coupling. The plasma frequency is Drude's, unscreened. All electrons are taken to have one mean free path λ, which isn't calculated. Correlations that make electrons heavier are left out.", "These are the figures of the magnetic order that is given, and can change much with that order.", "The remaining notes are on the crystal's structure and ground state.", "r²SCAN puts the magnetic metals Cr, Fe and Co too low in energy beside many of their compounds, so one that has been made can seem unstable, most of all where that element is among its competing phases.", "r²SCAN can give a metal moments that are too large, or that the real one lacks, and can choose the wrong order."], "structure": {"cell": {"a": 11.318, "b": 3.283, "c": 7.362, "beta": 123.71}, "sites": [["Sc", "2a", 0, 0, 0], ["Sc", "2a", 0.4344, 0, 0.321], ["Zr", "2a", 0.1839, 0, 0.7759], ["Zr", "2a", 0.7561, 0, 0.4585], ["Co", "2a", 0.4642, 0, 0.6974], ["Co", "2a", 0.7202, 0, 0.0795]], "relaxed_in": "r²SCAN", "starting_structure": "a calculated one from the Alexandria database"}, "values": {"plasma_frequency_eV": 1.88, "rms_fermi_velocity_1e5_m_per_s": 1.81, "resistivity_times_mean_free_path_1e-16_ohm_m2": 28.8, "lowest_plasma_frequency_eV": 1.34, "highest_plasma_frequency_eV": 2.47, "resistivity_times_mean_free_path_along_best_axis_1e-16_ohm_m2": 17.8, "resistivity_times_mean_free_path_along_worst_axis_1e-16_ohm_m2": 49.1}, "ground_state": {"method": "r²SCAN", "program": "dft", "energy_above_hull_meV_per_atom": 78, "magnetic_order": "antiferromagnetic"}, "notes_on_the_results": {"notes": ["The plasma frequency is 2.47 eV along b, 1.63 at 2° from the normal to the bc plane and 1.34 at 2° from c, with a root mean square of 1.88. On their own k-mesh, these sums have 0.78 states per eV and atom at the Fermi level.", "The resistivity times λ is 17.8 × 10⁻¹⁶ Ω m² along b, 35.9 at 14° from the normal to the bc plane and 49.1 at 14° from c, with a harmonic mean of 28.8.", "The remaining notes are on the crystal's structure and ground state.", "Another structure of this formula, one from our own calculations in space group Pnma, lies 22 meV per atom below the crystal."]}, "run_times": {"this_property": ["r²SCAN single point with band energies, 3 runs (12 atoms, 480 k-points, spin-polarised): from 71 s (bands at 111 k-points) to 2.0 min (bands at 320 k-points) on 16 vCPUs (AMD EPYC), summing to 5.0 min.", "BoltzTraP2, band interpolation and Boltzmann transport, 2 runs (12 atoms, 16 bands): 4 s (257 irreducible k-points) and 5 s (111 irreducible k-points) on 4 vCPUs (AMD EPYC).", "Together these used 80 vCPU-minutes."]}}